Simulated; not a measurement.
{"property": "binding of a point defect to a dislocation", "host": "Si", "host_structure": "diamond-cubic", "dislocation": "Frank partial of vacancy type", "burgers_vector": "1/3⟨111⟩, 3.14 Å long", "line": "⟨110⟩", "fault_plane": "{111}", "form": "5/7 ring, with every atom fourfold (rings as seen along the line), which in r²SCAN lies 0.07 eV/Å above the lowest form found", "defect": "Mn in place of Si", "series": ["Substitutes for Si, and its vacancy, at the Frank partial of vacancy type in Si, by defect", "Mn in place of Si at the dislocations of Si, by dislocation", "Substitutional Mn at the Frank partial of vacancy type in diamond-cubic elements, by host"], "definition": "The defect's energy in the perfect crystal less that at its best place found at the core, each over the same cell without it, so that a positive value means attraction. The defect is defined by the atoms added and removed, and may take any shape. The main value has the Fermi level at the middle of each method's own gap, and on each side the charge that HSE06 makes stable there, among those found. The cores' own bands keep their filling.", "cell": "A periodic cell of 616 atoms, 15.4 Å long along the line, has two straight dislocations of opposite sign, joined by a ribbon of intrinsic stacking fault. Each lies 16 Å from the nearest other, and the cell was strained to cancel its mean stress, except along the line. One dislocation takes the defect.", "method": "Plane-wave PAW DFT in our DFT code, at 0 K, with no vibrations or spin–orbit coupling. Every run has a cutoff of 330 eV (the middle of its fade, and below the program's default for many elements) and Gaussian smearing of 0.01 eV. r²SCAN relaxed the structures, at its own lattice. The values in HSE06 and a dielectric-dependent r²SCAN hybrid (8.5% exact exchange, which is 1/ε∞ in r²SCAN) are single points on those. Each supercell's energy follows our DFT code's search for lower electronic states, magnetic ones included. The reference is a perfect supercell of 576 atoms with the same length along the line. Forces are under 0.02 eV/Å, at the k-point (¼, ¼, ¼). Charged cells have Kumagai and Oba's correction, with r²SCAN's static permittivity (a mean of 11.7), and the two cells are aligned by the potential at the atoms farthest from the cores. A charge counts only where our own test finds its carriers bound to the defect, and not spread through the cell or along a core. A carrier that only a hybrid's own relaxation would trap is missed.", "search": "At the core the learned potential PET-OMat made 65 relaxations, from unlike sites and from random leaps. At each charge of the main search another learned potential relaxed 45 starts. DFT relaxed 17 structures: the lowest of those and some sites picked for their strain or bonding, and at other charges its own lowest and some with a bond opened. The perfect crystal was searched likewise, with 5 in DFT.", "known_errors": "This kind of calculation missed its small check against measurements. In Si, r²SCAN binds neutral O 44% and neutral B 90% more strongly than measured, and neutral Au 53% more weakly, though measurements average over sites. A weaker check of sites, mostly against images of nitride alloys, passed with 9 of 10: in eight cases in GaN, AlN and diamond (four from one experiment) r²SCAN puts the solute on the observed side of the core, as its size alone would, and in GaN it picks the dislocation that gathers more Al, but not the one that gathers more Mg. Binding energies in other hosts, and the charge levels, are unchecked. In 15 repeats, a cell with 1.8 times the atoms changed r²SCAN's binding by 0.025 eV (3%) on average, and by up to 0.08 eV (20%) for a charged dopant in GaAs. In 5, a longer line changed it by 0.016 eV (1%) on average. In 29 random cases, two searches from different seeds, one twice as wide and neither with exchanges of atoms, gave main values within 0.05 eV in 25. For a vacancy and an interstitial in SiC they differed by 0.6 and 0.7 eV (19 and 66%). In 6 cases the energy at some charge differed by over 0.1 eV, so the other charges and the levels are less sure. On 67 bindings in 14 semiconductors, r²SCAN in VASP differed by 0.024 eV (2%) on average, and at most by 0.18 eV (43%), for Cu in InP. That leaves out five in which VASP ended in another spin state, and those in which it gave no value. In 58 tests of r²SCAN, PBEsol and RPBE on small cells, these settings gave forces within 0.5% of those at 600 eV with the default cores.", "charge": {"at_the_core": 0, "in_the_perfect_crystal": 0}, "binding_energy_eV": {"r²SCAN": 2.0, "HSE06": 2.37, "dielectric-dependent r²SCAN hybrid": 2.19}, "agreement": "All find attraction. They span 0.37 eV, or 17% of their mean size.", "by_charge": {"+1": {"r²SCAN at the core": "6 Si at 2.40–2.85 Å, 4.0 μB, but not stable while the clean core is neutral, so the core itself may hold these carriers", "r²SCAN in the perfect crystal": "4 Si at 2.42 Å, 2.0 μB"}, "0": {"r²SCAN at the core": "6 Si at 2.45–2.88 Å, 5.0 μB", "r²SCAN in the perfect crystal": "4 Si at 2.41 Å, 3.0 μB", "binding_eV": {"r²SCAN": 2.0, "HSE06": 2.37}}, "−1": {"r²SCAN at the core": "5 Si at 2.39–2.94 Å, 4.0 μB", "r²SCAN in the perfect crystal": "4 Si at 2.40–2.41 Å, 4.0 μB", "binding_eV": {"r²SCAN": 2.1, "HSE06": 2.23}}, "−2": {"r²SCAN at the core": "not calculated", "r²SCAN in the perfect crystal": "4 Si at 2.40 Å, 5.0 μB, and metastable, as freeing carriers to a band gains 0.11 eV"}}, "charge_levels": {"about": "Transitions between the charges that count, in eV above the perfect crystal's valence edge, so with no shallow, hydrogen-like ones. HSE06 has only the charges that r²SCAN makes stable, or nearly so, in or near its gap, at the core or in the crystal. The core's are given only within the window in which the clean core stays neutral, as judged by the clean array's bands and by opening a bond to trap two carriers.", "r²SCAN": {"crystal's_gap": 0.77, "in_the_perfect_crystal": {"+1/0": 0.17, "0/−1": 0.51}, "window": [0.15, 0.54], "at_the_core": {"0/−1": 0.41}, "binding_eV_with_the_Fermi_level_at_the_window's_ends": [1.98, 2.1]}, "HSE06": {"crystal's_gap": 1.15, "in_the_perfect_crystal": {"+1/0": 0.26, "0/−1": 0.61, "−1/−2": 1.0}, "window": [0.17, 0.92], "at_the_core": {"0/−1": 0.74}, "binding_eV_with_the_Fermi_level_at_the_window's_ends": [2.27, 2.23]}}, "by_place": {"about": "r²SCAN's binding at each unlike place that it relaxed, with the charge 0 there and in the perfect crystal.", "columns": ["x from the core's middle (Å)", "y", "the clean site's volume (% over the crystal's)", "nearest atoms", "binding (eV)"], "rows": [[1.4, -0.9, 5.8, "6 Si at 2.45–2.88 Å, with 5 μB, for 3 in the crystal", 2.0], [2.4, 0.2, 4.9, "5 Si at 2.36–2.62 Å", 1.69], [0.2, -0.2, -3.4, "6 Si at 2.36–2.75 Å", 1.61], [-0.2, 1.2, -5.0, "5 Si at 2.34–2.78 Å", 1.57], [2.6, 2.5, 9.8, "4 Si at 2.47–2.57 Å", 0.91], [-2.3, 1.2, -10.0, "6 Si at 2.39–2.62 Å", 0.8], [-7.4, 10.7, 0.2, "4 Si at 2.40–2.42 Å", 0.18, "between the dislocations"]]}, "structures_in_r²SCAN": {"about": "Of the main states. Atoms are given in Å from the guest, with z along the line, and at the core y normal to {111}. The crystal's nearest neighbours are 2.36 Å apart. A Löwdin charge depends on its basis, and suits only a comparison of the two places.", "clean_core": {"period_ang": 3.85, "in_7.70_ang_of_line": {"rings_of_3_4_5_or_7_atoms": {"5": 4, "7": 6}, "atoms_without_their_four_usual_neighbours": {}}, "shortest_and_longest_bonds_ang": {"Si–Si": [2.26, 2.56]}, "least_and_greatest_bond_angle_deg": [85, 134]}, "at_the_core": {"ang_from_the_core's_middle": 1.7, "side": "away from the extra half-plane (stretched)", "clean_site's_Voronoi_volume_percent_over_the_crystal's": 5.8, "clean_site's_neighbours": {"Si": 4}, "electron's_potential_energy_at_the_clean_site_over_the_far_atoms'_eV": -0.27, "nearest_atoms": "6 Si at 2.45–2.88 Å", "ang_off_its_site": 0.63, "host_atoms_that_moved_over_0.3_bonds": 0, "Lowdin_charge_e": 0.97, "moment_added_to_the_cell_muB": 5.0, "guest's_Hirshfeld_moment_muB": 4.11, "atoms": ["Mn 0.00 0.00 0.00", "Si 1.51 1.11 1.58", "Si -1.55 0.82 -1.78", "Si 0.07 -2.56 -0.12", "Si 0.94 1.06 -2.34", "Si -2.08 1.92 0.28", "Si -1.62 0.63 2.30", "Si 0.41 -0.08 3.34", "Si -3.17 -0.99 -1.87", "Si 3.30 0.15 -2.13", "Si 1.32 -3.35 1.71", "Si -3.28 -1.02 2.03", "Si 3.64 0.18 1.69", "Si 1.26 -3.28 -2.06", "Si 1.28 3.57 1.82"]}, "in_the_perfect_crystal": {"nearest_atoms": "4 Si at 2.41 Å", "ang_off_its_site": 0.03, "host_atoms_that_moved_over_0.3_bonds": 0, "Lowdin_charge_e": 0.85, "moment_added_to_the_cell_muB": 3.0, "guest's_Hirshfeld_moment_muB": 3.49, "relaxation_volume_from_the_cell's_pressure_ang3": 2.8, "atoms": ["Mn 0.00 0.00 0.00", "Si 0.04 2.40 -0.11", "Si 1.06 -0.88 1.97", "Si -2.25 -0.87 0.05", "Si 1.14 -0.74 -2.00", "Si -1.09 3.09 1.86", "Si 3.28 -0.03 1.88", "Si -3.29 -0.02 -1.91", "Si 1.10 -3.12 -1.92", "Si -0.02 -0.03 3.86", "Si 2.25 3.16 -0.04", "Si -3.36 -0.03 1.94", "Si 3.36 0.00 -1.97", "Si 0.00 0.00 -3.90", "Si -1.12 3.17 -1.99", "Si -2.24 -3.20 0.01", "Si 1.11 -3.21 1.94"]}}, "run_times": ["r²SCAN relaxation of the host alone in the dipole's cell, with a search for lower electronic states, in our DFT code (616 atoms): 462 s on 32 vCPUs (AMD EPYC).", "a search of a defect's sites and shapes, with the learned potential PET-OMat, 2 runs (576 to 616 atoms): 196 to 320 s each on 16 vCPUs (AMD EPYC, Intel Xeon).", "r²SCAN relaxation of the defect in the dipole's cell, with a search for lower electronic states, in our DFT code, 17 runs (616 atoms): 53 to 64 s each on one H100.", "relaxations with a learned potential, and not DFT, 7 runs (576 to 616 atoms): 5 to 12 s each on one shared H100.", "r²SCAN relaxation of the host after the guest has left, in the dipole's cell, with a search for lower electronic states, in our DFT code, 3 runs (616 atoms): 28 to 32 s each on one H100.", "HSE06 single point of the defect in the dipole's cell, with a search for lower electronic states, in our DFT code, 3 runs (616 atoms): 81 to 166 s each on one H100.", "HSE06 single point of the host alone in the dipole's cell, with a search for lower electronic states, in our DFT code (616 atoms): 51 s on one H200.", "r²SCAN relaxation of carriers that the clean core traps, in the dipole's cell, with a search for lower electronic states, in our DFT code, 2 runs (616 atoms): 401 to 707 s each on 32 vCPUs (AMD EPYC).", "dielectric-dependent r²SCAN hybrid single point of the defect in the dipole's cell, with a search for lower electronic states, in our DFT code (616 atoms): 140 s on one H100.", "dielectric-dependent r²SCAN hybrid single point of the host alone in the dipole's cell, with a search for lower electronic states, in our DFT code (616 atoms): 67 s on one H200.", "r²SCAN relaxation of the host alone in the perfect supercell, with a search for lower electronic states, in our DFT code (576 atoms): 321 s on 32 vCPUs (AMD EPYC).", "r²SCAN relaxation of the defect in the perfect supercell, with a search for lower electronic states, in our DFT code, 2 runs (576 atoms): 1,828 to 3,883 s each on 32 vCPUs (Intel Xeon).", "r²SCAN relaxation of the defect in the perfect supercell, with a search for lower electronic states, in our DFT code, 3 runs (576 atoms): 46 to 98 s each on one H100.", "HSE06 single point of the defect in the perfect supercell, with a search for lower electronic states, in our DFT code, 4 runs (576 atoms): 85 to 153 s each on one H100.", "HSE06 single point of the host alone in the perfect supercell, with a search for lower electronic states, in our DFT code (576 atoms): 47 s on one H100.", "dielectric-dependent r²SCAN hybrid single point of the defect in the perfect supercell, with a search for lower electronic states, in our DFT code (576 atoms): 96 s on one H100.", "dielectric-dependent r²SCAN hybrid single point of the host alone in the perfect supercell, with a search for lower electronic states, in our DFT code (576 atoms): 56 s on one H200."]}